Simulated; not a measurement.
{"formula": "Ba3Nb2VO9", "space_group": "P-3m1", "property": "dielectric response", "method": {"name": "r²SCAN+U (U = 1 eV on V) finite displacements for the vibrations and the Born charges, by forces and Berry phases, and HSE06 perturbation theory for the electronic permittivity, at 0 K, in its magnetic order and averaged over that order's domains", "program": "dft", "known_error": "In our tests of this method on magnetic insulators in which HSE06 gave a value, most of them with a U, the electronic permittivity was typically 5% from the measured one (12 crystals, whose mean errors reached 10%), and the static one typically 7% (15, many measured at room temperature, whose mean errors reached 21%)."}, "notes": ["Perturbation theory here doesn't take r²SCAN with spin, so the electronic permittivity is HSE06's, on the same structure.", "The indices and the reflectance, at normal incidence, hold well below the gap and above the vibrations, and the polarisability is by Clausius and Mossotti's relation. A single permittivity is a mean over directions, and the single index and the reflectance follow from the mean electronic permittivity. The principal indices are listed lowest first, and the birefringence is their spread.", "Tensors have x along a and y in the plane of a and b, and a Born tensor is that of the atom at its site's listed position, with a row for each direction of the field. An element's sites are numbered in the structure's order.", "The listed frequencies are harmonic, at Γ and transverse, with each degenerate set given once. Stability away from Γ wasn't calculated.", "The remaining notes are on the crystal's structure and ground state.", "In our tests on oxides, the gap in r²SCAN with a U missed measured ones by 0.5 eV on average, and was about as often too wide as too narrow.", "r²SCAN+U can choose the wrong magnetic order, or give one to a crystal that really has none."], "caution": "Some of these results are doubtful; see the notes after them.", "values": {"static_permittivity": 26.9, "electronic_permittivity": 6.15, "ionic_permittivity": 20.7, "refractive_index": 2.48, "principal_refractive_indices": [2.479, 2.479, 2.482], "birefringence": 0.003, "reflectance_below_the_gap": 0.181, "electronic_polarisability_Å3_per_formula_unit": 30.9, "static_permittivity_tensor": [[28.7, 0, 0], [0, 28.7, 0], [0, 0, 23.3]], "electronic_permittivity_tensor": [[6.14, 0, 0], [0, 6.14, 0], [0, 0, 6.16]], "born_charges_e": [{"site": "Ba1", "mean": 2.87, "tensor": [[2.96, 0, 0], [0, 2.96, 0], [0, 0, 2.68]]}, {"site": "Ba2", "mean": 2.79, "tensor": [[2.77, 0, 0], [0, 2.77, 0], [0, 0, 2.85]]}, {"site": "Nb", "mean": 7.42, "tensor": [[7.5, 0, 0], [0, 7.5, 0], [0, 0, 7.25]]}, {"site": "V", "mean": 0.96, "tensor": [[1.14, 0, 0], [0, 1.14, 0], [0, 0, 0.62]]}, {"site": "O1", "mean": -3.26, "tensor": [[-1.94, 0, 0], [0, -4.23, -1.63], [0, -2.22, -3.6]]}, {"site": "O2", "mean": -2.41, "tensor": [[-2.98, 0.72, -0.86], [0.72, -2.15, 0.5], [-0.57, 0.33, -2.12]]}], "infrared_active_frequencies_cm-1": [102, 112, 141, 141, 176, 252, 282, 293, 307, 329, 407, 431, 489, 532, 594, 746], "permittivity_that_each_adds": [0.58, 0.09, 1.9, 4.18, 0.54, 7.26, 0.01, 0.61, 1.34, 2.49, 0.01, 0.01, 0.38, 0.69, 0.63, 0.02], "other_optical_frequencies_cm-1": [103, 105, 184, 185, 198, 268, 288, 304, 385, 432, 587, 685], "highest_polar_longitudinal_frequency_cm-1": 755}, "structure": {"cell": {"a": 5.777, "c": 7.09}, "sites": [["Ba", "1a", 0, 0, 0], ["Ba", "2d", "1/3", "2/3", 0.3345], ["Nb", "2d", "1/3", "2/3", 0.8228], ["V", "1b", 0, 0, 0.5], ["O", "3e", 0.5, 0, 0], ["O", "6i", 0.171, 0.829, 0.6732]], "relaxed_in": "r²SCAN+U (U = 1 eV on V)", "starting_structure": "a calculated one from the Alexandria database"}, "ground_state": {"method": "r²SCAN+U", "program": "dft", "energy_above_hull_meV_per_atom": 0, "magnetic_order": "antiferromagnetic"}, "notes_on_the_results": {"notes": ["Of the 20.7 that the ions add to the mean permittivity, 7.26 comes from the vibration at 252 cm⁻¹ (kinetic energy 50% O and 42% Nb), 4.18 from that at 141 cm⁻¹ (48% Ba, 24% O and 20% Nb) and 2.49 from that at 329 cm⁻¹ (60% O and 33% Nb). The lowest vibration that adds 0.1 or more is at 102 cm⁻¹ (95% Ba), and adds 0.58. The polar vibrations' mean frequency, weighted by what each adds and taken over inverse squares, is 194 cm⁻¹.", "The lowest optical vibration's kinetic energy is 95% Ba, and the highest one's 100% O.", "Where the gap without exact exchange is narrow or closed, as it is here, HSE06's electronic permittivity can be far off.", "The structure's symmetry forbids piezoelectricity.", "For comparison, the crystal was relaxed again and calculated wholly in PBEsol, with a U of 2.4 eV on V. Its volume there is 2.3% smaller. Its gap on the k-mesh is then 0.68 eV. That gives a mean electronic permittivity of 8.84 and a static one of 29.0, with the lowest vibration at 99 cm⁻¹. That relaxation, and any run in PBEsol with phonons or Berry phases, count in this record's times, but not in its values.", "The remaining notes are on the crystal's structure and ground state.", "A non-collinear magnetic order, of which none was calculated, is likely to be lower."]}, "run_times": {"this_property": ["r²SCAN+U finite-difference Γ-point phonons with their ground state (30 atoms, 60 k-points, spin-polarised): 26 min on 16 vCPUs (Intel Xeon).", "r²SCAN+U single point with Berry-phase polarisation, 28 runs (30 atoms, 168 k-points, spin-polarised): 35 s to 3.8 min each on 16 vCPUs, summing to 55 min.", "HSE06 single point (30 atoms, 18 k-points, spin-polarised): 31 s on 16 vCPUs (AMD EPYC).", "HSE06 DFPT permittivity and Born charges with their ground state (30 atoms, 18 k-points, further k-points of its own for the field's response, spin-polarised): 11 min on 32 vCPUs (AMD EPYC).", "PBEsol+U single point (30 atoms, 24 k-points, spin-polarised): 21 s on 4 vCPUs (AMD EPYC).", "PBEsol+U single point, 2 runs (30 atoms, spin-polarised): 18 s (96 k-points) and 31 s (128 k-points) on 16 vCPUs (AMD EPYC).", "PBEsol+U relaxation (30 atoms, 48 k-points, spin-polarised, 5 steps): 24 s on 16 vCPUs (AMD EPYC).", "PBEsol+U single point with band energies, 3 runs (30 atoms, 96 k-points, spin-polarised): from 18 s (bands at 10 k-points) to 52 s (bands at 118 k-points) on 16 vCPUs (AMD EPYC), summing to 1.7 min.", "PBEsol+U DFPT Γ-point phonons, permittivity and Born charges with their ground state (30 atoms, 72 k-points, further k-points of its own for the field's response, spin-polarised): 3.0 min on 16 vCPUs (AMD EPYC).", "Together these used 29 vCPU-hours."]}}